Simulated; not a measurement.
{"formula": "Ni4Au2Si7", "space_group": "C2/m", "property": "Seebeck coefficient against doping and temperature", "of": {"carriers": "holes"}, "method": {"name": "Boltzmann equation at a constant relaxation time, on HSE06's bands with spin–orbit coupling, as our own script fitted them to its levels and r²SCAN's", "program": "The DFT code and BoltzTraP2 26.3.1", "known_error": "In our tests on five undoped semimetals at 300 K, it had the wrong sign in two, and missed the measured coefficients by 8 to 79 μV/K, while it gave another, Fe₂VAl, a false gap of about 1 eV. In later tests with the DFT code on ScAs and WSi₂, whose bands overlap by over 1 eV, it had the right signs, and missed their small coefficients by up to 7 μV/K. Our only test on a doped crystal whose bands overlap by over 0.1 eV in r²SCAN was Cu₃SbSe₄, which is really a semiconductor, and there it missed measured coefficients by up to 370 μV/K."}, "notes": ["Each mass is that of one parabolic band with as many holes and the same conductivity or Seebeck coefficient. Those are of the holes alone, and count the undoped crystal's own among them.", "The values without an axis are for grains of all orientations side by side. In so low a symmetry the axes are the conductivity's principal ones, which are found anew at each doping and temperature.", "While one sign of carrier conducts, the coefficient depends on how the relaxation time changes with energy, and not on its length. The second set of values has scattering in proportion to the density of states, which in doped crystals missed measurements by more, nearly always falling short, and sometimes had the wrong sign. Among undoped semimetals it had the measured sign in CoSi, NbP, NbAs, TaAs and ScAs, but on r²SCAN's bands not in Fe₂VAl.", "Doping only moves the Fermi level in the static crystal's bands, which is crude at 10²¹ per cm³. Phonon drag and polarons are left out, and whether the crystal can be so doped or so heated isn't calculated."], "caution": "Some of these results are doubtful; see the notes after them.", "structure": {"cell": {"a": 12.775, "b": 3.757, "c": 7.938, "beta": 109.98}, "sites": [["Ni", "4i", 0.1552, 0, 0.588], ["Ni", "4i", 0.4943, 0, 0.8318], ["Au", "4i", 0.3066, 0, 0.9067], ["Si", "2a", 0, 0, 0], ["Si", "4i", 0.0051, 0, 0.3353], ["Si", "4i", 0.3345, 0, 0.5755], ["Si", "4i", 0.3468, 0, 0.2421]], "relaxed_in": "r²SCAN", "starting_structure": "a calculated one from the Materials Project"}, "values": {"seebeck_coefficient_microvolt_per_K": null}, "ground_state": {"method": "r²SCAN", "program": "dft", "energy_above_hull_meV_per_atom": 0, "magnetic_order": "none"}, "notes_on_the_results": {"notes": ["The interpolation misses further points by about 23 meV, which is more than our check allows. So the figures are only a guide, and aren't counted as this crystal's values.", "The bands are r²SCAN's, corrected by a fit to HSE06's own levels at 54 k-points. Near the edges the fit misses a point that is left out of it by about 17 meV, on average.", "The bands have an overlap of 3.19 eV, against an overlap of 2.52 eV in r²SCAN with spin–orbit coupling. A narrow gap or an overlap can change much with the method, and these results with it. HSE06 was made self-consistent on a thin k-mesh, which can widen a narrow gap by about 0.05 eV.", "Within 0.3 eV of their top, the valence bands have maxima at a point near k = (0.06, 0.06, −0.44) (4 valleys) and at a point near k = (0.01, 0.1, −0.5) (2 valleys). Here k is in the reciprocal axes of the conventional cell. Valleys with a barrier of under 15 meV between them count as one.", "BoltzTraP2 interpolated the bands from 626 k-points that symmetry leaves distinct, and misses further points in and around the overlap by about 23 meV.", "If the real crystal has a gap, even HSE06 may leave it too narrow or closed, since the structure was relaxed without one, which can move the bonds that set it.", "The undoped crystal's own electrons and holes change the coefficient by 10 μV/K or more up to 10²¹ per cm³ at 300 K, up to 10²¹ at 600 K and up to 10²¹ at 900 K, and the second set's often at heavier doping and lower temperature too. Those values hang on the overlap, and on giving electrons and holes the same relaxation time.", "The undoped values hang on the overlap, and the coefficient above all on the assumption that electrons and holes have the same relaxation time.", "The highest power factor is sought among the dopings of 10¹⁷ to 10²¹ per cm³ that give the coefficient the carriers' own sign, and leave the Fermi level within 0.5 eV of the overlap. At 300, 600 and 900 K it is still rising at one of those limits. At 300, 600 and 900 K its coefficient is under 100 μV/K in size, so the carriers' own conduction of heat would leave a poor thermoelectric."]}, "run_times": {"this_property": ["r²SCAN+SOC single point with band energies, 12 runs (13 atoms, 288 k-points): from 27 s (bands at 12 k-points) to 51 s (bands at 82 k-points) on 16 vCPUs (AMD EPYC), summing to 8.3 min.", "Gaussian-process model of a hybrid's correction to the bands, 4 runs: 1 s each on 4 vCPUs (AMD EPYC), summing to 4 s.", "HSE06+SOC single point with band energies, 4 runs (13 atoms, 30 k-points, light settings): from 7.0 min (bands at 9 k-points) to 9.1 min (bands at 12 k-points) on 16 vCPUs (AMD EPYC), summing to 32 min.", "BoltzTraP2, band interpolation and Boltzmann transport (13 atoms, 21 bands, 626 irreducible k-points): 47 s on 4 vCPUs (AMD EPYC).", "BoltzTraP2, band interpolation and search for valleys (13 atoms, 21 bands, 626 irreducible k-points): 28 s on 4 vCPUs (AMD EPYC).", "Together these used 11 vCPU-hours."]}}